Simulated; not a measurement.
{"formula": "Ac2(CN2)S2", "space_group": "C2/m", "property": "refractive index and optical absorption", "method": {"name": "r²SCAN by independent particles, moved to HSE06's gap, without excitons, local fields, phonons or spin–orbit coupling", "program": "dft", "known_error": "In our tests on 54 crystals with direct gaps over 1.2 eV, it missed the refractive index measured below the gap by 3% on average, while Abbe numbers were about a quarter too high, and absorption near the edge was often only half the measured."}, "notes": ["Local fields, which are strong in a molecule or a molecular ion, would lower the index most along its bonds, and can halve the birefringence.", "Coordinates of k are in the reciprocal axes of the conventional cell.", "The remaining notes are on the crystal's structure and ground state.", "The gap in r²SCAN is typically 20 to 30% too narrow, by our tests."], "structure": {"cell": {"a": 9.623, "b": 4.473, "c": 7.314, "beta": 97.7}, "sites": [["Ac", "4i", 0.3204, 0, 0.2505], ["C", "2a", 0, 0, 0], ["N", "4i", 0.1158, 0, 0.9464], ["S", "4i", 0.3675, 0, 0.6627]], "relaxed_in": "r²SCAN", "starting_structure": "a calculated one from the Alexandria database"}, "values": {"refractive_index_at_long_wavelengths": 2.17, "electronic_permittivity": 4.69, "refractive_index_at_589_nm": 2.24, "refractive_index_at_589_nm_by_polarisation": {"along b": 2.12, "at 22° from c": 2.15, "at 14° from a": 2.43}, "birefringence_at_long_wavelengths": 0.277, "birefringence_at_589_nm": 0.305, "abbe_number": 23, "onset_of_direct_absorption_at_1_per_μm_eV": 4.4, "onset_above_band_gap_eV": 0.32, "onset_of_direct_absorption_at_10_per_μm_eV": 4.8, "direct_absorption_at_589_nm_per_μm": 0, "efficiency_of_an_ideal_solar_cell_0.5_μm_thick_by_direct_absorption_percent": 0.0}, "ground_state": {"method": "r²SCAN", "program": "dft", "energy_above_hull_meV_per_atom": 0, "magnetic_order": "none"}, "notes_on_the_results": {"notes": ["Every transition is moved up by 0.61 eV, which makes the least direct gap 4.32 eV, as in HSE06. The band gap in HSE06 is 4.08 eV, and without phonons nothing is absorbed between the two.", "The transition across r²SCAN's least direct gap, at a point near k = (1, 0.16, 0), is weak: its Kane energy 2|p|²/m is 0.08 eV, as a mean over polarisations. The first transition at that point whose mean Kane energy is 1 eV or more lies 1.45 eV higher.", "Some polarisation reaches 1 per μm at 4.35 eV, and at 4.58 eV all of them do, a spread of 0.22 eV. The first polarisation lies at 18° from c and the last perpendicular to the bc plane, 72° apart.", "Up to 11 eV, the mean ε₂, smoothed by 0.1 eV, has a peak of 8.7 at 6.9 eV.", "The onsets share the error of HSE06's gap. In our tests on crystals other than halides to which it gave 4 to 6 eV, HSE06 missed 14 measured band gaps by 0.4 eV on average, nearly always too narrow, and 28 edges of absorption by as much, either way."]}, "run_times": {"this_property": ["HSE06 single point with band energies (7 atoms, 30 k-points, bands at 9 k-points): 20 s on 16 vCPUs (Intel Xeon).", "r²SCAN single point with independent-particle optics, 2 runs (7 atoms, 108 k-points): 22 s (1 k-point for the optics, 40 empty bands) and 6.6 min (54 empty bands, k·p interpolation between the k-points) on 4 vCPUs (Intel Xeon).", "Together these used 33 vCPU-minutes."]}}